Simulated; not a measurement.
{"title": "SiH₂Cl* + H* → SiH₂* + HCl(g), at two neighbouring top atoms (Si–SiH₂Cl and Si–H) on otherwise H-covered 4H-SiC(0001)", "sort": "elimination from an adsorbed fragment", "process": "epitaxy on 4H-SiC from the vapour, or its doping, pretreatment or contamination", "equation": "SiH₂Cl* + H* → SiH₂* + HCl(g)", "surface": "H-covered 4H-SiC(0001): the face that ends in Si. Each dangling bond bears H, except at the reacting site. The site is two neighbouring top atoms (Si and Si), of which the first bears SiH₂Cl and the second H. In the equation, * marks a group on the surface.", "series": [{"series": "elimination from an adsorbed fragment, as the reaction changes (crystal: 4H-SiC; face: (0001); cover of the other sites: H; site: two neighbouring top atoms)", "what_changes": "the reaction", "here": "SiH₂Cl* + H* → SiH₂* + HCl(g), at two neighbouring top atoms (Si–SiH₂Cl and Si–H)"}, {"series": "elimination from an adsorbed fragment, as the face changes (reaction: SiH₂Cl* + H* → SiH₂* + HCl(g); crystal: 4H-SiC; cover of the other sites: H)", "what_changes": "the face", "here": "(0001), at two neighbouring top atoms (Si–SiH₂Cl and Si–H)"}], "method": {"slab": "The slab has 8 atomic layers, and was built at the bulk's r²SCAN+rVV10 lattice constants. Its lowest two layers are held, as is the underside's ending of H. The top's reconstruction and cover were chosen, and weren't tested against others. For this record DFT relaxed all but the 36 held atoms of the slab's 123 (Si₄₉C₄₈H₂₅Cl), in a periodic cell of 10.65 by 10.65 Å at 120° (0.98 nm²) that is 27.5 Å high. Any DFT that went into making the slab beforehand, as for its lattice constants, was done in our DFT code, another plane-wave PAW code.", "dft": "Plane-wave PAW DFT in VASP 6.6.1, with a cutoff of 500 eV, a 2×2 mesh of k-points shifted from Γ by 0.5 and 0.5 of a step, Gaussian smearing of 0.02 eV and a dipole correction. Each gas is one molecule in a box, at the same cutoff. The PAW datasets are VASP's C_GW_new, Cl_h, H_GW and Si, whose projectors are applied in real space on slabs. Structures were converged on r²SCAN+rVV10's own forces, to 0.03 eV/Å unless a doubt says otherwise, by our optimiser, in which a learned potential only chooses the next point. Each energy is then a single point from a fresh start, with its total moment held at a whole number. Where a closed shell on a slab had orbitals that polarise easily, or a narrow gap, a start with opposed moments was tried too, and a triplet if that won, if the gap was narrow or, in r²SCAN+rVV10, if one atom had filled and empty levels close together. A molecule with a small gap was tried at other total moments. Other methods began from r²SCAN+rVV10's moments, and on a slab kept an open shell's total. The lowest state is given, and that search can miss a lower one. The values in HSE06-D3(BJ), rev-vdW-DF2 and RPBE are such single points on r²SCAN+rVV10's structures, and not those methods' own minima or saddles. RPBE has no dispersion term, so can put a state that dispersion binds, as it does a large adsorbed molecule, far too high. Short launches in RPBE start each run, seed its spins, and print the charges of r²SCAN+rVV10's orbitals, which they then hold still. Their energies and forces, of which VASP can warn, aren't used.", "search": "Paths were searched with the potential PET-MAD (PET-MAD-S 1.6, learned from r²SCAN without spin), with D3(BJ) added. From 2 choices of reacting atoms it relaxed 284 poses with the bonds half made, tried to climb from 3 of them to saddles, and drove the bonds from 30 other starts, and found 27 paths, repeats included. The choices were of these sorts: the group's Cl leaves with the other site's H; the group's Cl leaves with the other site's H, and its Si atom bonds to that site. One of the lowest paths was then tried in DFT. A path, or another reaction altogether, may exist.", "zero_point_terms": "They are harmonic, from the vibrations of 10 atoms at and around the reacting bonds, with all the others held. Each is for r²SCAN+rVV10's own states, and needn't suit a method whose value is between others. DFT's are from central differences of 0.03 Å, which soften the turning of an X–H, so that a free H₂'s or HF's reads up to about 200i cm⁻¹. "}, "known_errors": ["This sort of step hasn't been checked against measurements. Where 17 of our saddles' energies from the gas were set against experiments, mostly for small molecules on silicon and metals, r²SCAN+rVV10 was off by 0.38 eV on average (70% of their mean size), and too low in 16. On the same structures the error was 0.30 eV (55%) in rev-vdW-DF2, 0.28 eV (51%) in RPBE. These checks, and any counts of repeated searches, are from calculations in our DFT code, another code. On our DFT code's structures for 81 cases, VASP's barriers and energies differed from that code's by a mean 0.016 eV in r²SCAN+rVV10 (1.4% of their mean size), by 0.009 eV or less in HSE06-D3(BJ) and RPBE (under 1%), and by 0.031 eV in rev-vdW-DF2 (3%). In the 38 quickest of 64 cases that were repeated whole, r²SCAN+rVV10's values differed by a median 0.013 eV (1%). But three of those searches ended with another path or site, and had values up to fourfold, or 1.5 eV, apart.", "In 94 random steps of this kind, a second search with two to four times the tries found a path more than 0.1 eV lower, or one with no barrier, in 6, where barriers averaged 1.0 eV. Six slower ones hadn't ended, and neither search can find a mechanism that wasn't among its routes.", "In our DFT code, a finer k-mesh moved barriers and reaction energies by under 0.01 eV on average (under 1%), and by 0.17 eV at most.", "Energies are electronic ones, extrapolated to no smearing, with no zero-point, thermal or entropy terms and no spin–orbit coupling. They hold for this slab and coverage, and the slab's size wasn't varied for this case."], "reacting_bonds": {"where_the_product's_search_began": "the group's Cl leaves with the other site's H", "bonds_to_form": ["Cl121–H119"], "bonds_to_break": ["Si120–Cl121", "Si1–H119"]}, "outcome": "No path for this step was found, so the barrier is unknown. One search ended thus: “The search hadn't ended after 196 DFT calculations.” The product is the lowest that a separate search with the potential found, relaxed by DFT.", "values": [{"quantity": "barrier", "definition": "No path was found.", "eV": null}, {"quantity": "reaction energy", "definition": "The energy of the products apart less that of the surface before the step. It's negative where the step releases energy.", "eV": {"r²SCAN+rVV10": 2.22, "HSE06-D3(BJ)": 2.2, "rev-vdW-DF2": 2.04, "RPBE": 1.64}, "agreement": "The slab's 3 methods with dispersion agree on the sign, and span 0.18 eV, or 8% of r²SCAN+rVV10's value. RPBE, without dispersion, has the same sign as r²SCAN+rVV10.", "zero_point_term_to_add_eV": {"r²SCAN+rVV10": -0.11}}], "notes": ["HSE06-D3(BJ)'s exact exchange is on VASP's coarser grid (PRECFOCK = Fast). "], "states": {"about": "All of these are r²SCAN+rVV10's, unless a key names another method. An atom's number is its place in the cell, and a bonded neighbour is any atom within about 1.3 times the sum of the covalent radii, which at a saddle can be a mere contact. Energies count from the surface before the step, with any arriving gas far away. Stiff vibrations are the harmonic ones above 1300 cm⁻¹, of the atoms around the reacting bonds alone. A slab's gap and edges are those of the whole thin slab at its k-points, surface states and underside included, so they aren't the material's own. Those points omit Γ, so they can overstate even the slab's gap, and serve only to compare states. Where a molecule has no bound empty level, its LUMO is a state of its box. The dipole is the whole cell's, and is positive where its positive end is on top. Bader's charges are left out where their basins were doubtful, and on a slab with covalent bonds between like atoms, where their signs can mislead. Hirshfeld's are on another scale, and are usually several times smaller. ", "in_order": [{"state": "the surface before the step", "is": "a minimum", "energy_eV": 0.0, "lengths_Å": {"Cl121–H119": 5.02, "Si120–Cl121": 2.06, "Si1–H119": 1.49}, "stiff_vibrations_per_cm": [2196, 2237, 2247], "bonded_neighbours_Å": {"Si1": "H119 1.49, C23 1.87, C13 1.88, C15 1.88", "H119": "Si1 1.49", "Si120": "H123 1.48, H122 1.48, Cl121 2.06, Si5 2.41", "Cl121": "Si120 2.06"}, "hirshfeld_charges_e": {"Si1": 0.3, "H119": -0.07, "Si120": 0.24, "Cl121": -0.09}, "gap_eV": {"r²SCAN+rVV10": 3.12, "HSE06-D3(BJ)": 3.72}, "band_edges_from_the_vacuum_eV": {"r²SCAN+rVV10": {"highest_filled": -6.37, "lowest_empty": -3.24}, "HSE06-D3(BJ)": {"highest_filled": -6.71, "lowest_empty": -2.99}}, "dipole_e_Å": -1.09}, {"state": "the surface after the step", "is": "a minimum", "stiff_vibrations_per_cm": [2210, 2238], "bonded_neighbours_Å": {"Si1": "C15 1.88, C13 1.90, C23 1.92, Si120 2.45", "Si120": "H123 1.48, H122 1.48, Si1 2.45, Si5 2.45"}, "hirshfeld_charges_e": {"Si1": 0.26, "Si120": 0.16}, "gap_eV": {"r²SCAN+rVV10": 3.02, "HSE06-D3(BJ)": 3.64}, "band_edges_from_the_vacuum_eV": {"r²SCAN+rVV10": {"highest_filled": -6.07, "lowest_empty": -3.05}, "HSE06-D3(BJ)": {"highest_filled": -6.44, "lowest_empty": -2.8}}, "dipole_e_Å": -0.93, "other_bonds_since_the_reactants": "Si1–Si120 formed"}, {"state": "the leaving gas", "is": "a molecule of HCl", "lengths_Å": {"Cl121–H119": 1.28}, "stiff_vibrations_per_cm": [2972], "bonded_neighbours_Å": {"H119": "Cl121 1.28", "Cl121": "H119 1.28"}, "hirshfeld_charges_e": {"H119": 0.11, "Cl121": -0.11}, "homo_lumo_gap_eV": {"r²SCAN+rVV10": 7.8, "HSE06-D3(BJ)": 8.31}}]}, "structures": {"about": "Positions in Å of the reacting groups and the atoms that hold them, with the vacuum along +z. The slab is periodic in its plane, so two bonded atoms may be printed a cell apart. The minima and saddles are r²SCAN+rVV10's.", "the surface before the step": "Si1 1.77 -0.02 15.24; Si5 1.78 3.08 15.30; C13 3.55 0.00 14.62; C15 0.89 1.54 14.65; C23 0.89 -1.54 14.61; H119 1.77 -0.07 16.72; Si120 1.68 2.95 17.71; Cl121 2.65 4.43 18.78; H122 0.28 2.99 18.16; H123 2.28 1.67 18.17", "the surface after the step": "Si1 1.78 0.10 15.29; Si5 1.78 2.98 15.29; C13 3.56 0.01 14.63; C15 0.84 1.54 14.53; C23 0.91 -1.51 14.70; Si120 1.85 1.54 17.27; H122 2.96 1.53 18.26; H123 0.60 1.54 18.06"}, "run_times": ["relaxations with the learned potential PET-MAD and D3(BJ) (123 atoms): 39 s on 8 vCPUs (AMD EPYC).", "search for the step's paths with the learned potential PET-MAD and D3(BJ), 2 runs (123 atoms): 596 to 2,340 s each on 16 vCPUs (AMD EPYC, Intel Xeon).", "r²SCAN+rVV10 relaxation in VASP, with the learned potential PET-MAD choosing the steps, 2 runs (121 to 123 atoms): 449 to 888 s each on 32 vCPUs (AMD EPYC).", "r²SCAN+rVV10 single point in VASP, after a rough start in RPBE, 3 runs (121 to 123 atoms): 345 to 2,333 s each on 32 vCPUs (AMD EPYC).", "r²SCAN+rVV10 search for saddles and their ends in VASP, with the learned potential PET-MAD choosing the steps, 2 runs (123 atoms): 86,475 to 86,663 s each on 32 vCPUs (AMD EPYC).", "search for the lowest product with the learned potential PET-MAD and D3(BJ) (123 atoms): 223 s on 16 vCPUs (Intel Xeon).", "r²SCAN+rVV10 relaxation of a molecule in VASP, with the learned potential PET-MAD choosing the steps (2 atoms): 55 s on 8 vCPUs (AMD EPYC).", "r²SCAN+rVV10 single point of a molecule in VASP, after a rough start in RPBE (2 atoms): 106 s on 8 vCPUs (AMD EPYC).", "rev-vdW-DF2 single point of a molecule in VASP, after a rough start in RPBE (2 atoms): 43 s on 8 vCPUs (AMD EPYC).", "RPBE single point of a molecule in VASP, after a rough start in RPBE (2 atoms): 22 s on 8 vCPUs (AMD EPYC).", "HSE06-D3(BJ) single point of a molecule in VASP, after a rough start in RPBE (2 atoms): 32 s on 8 vCPUs (AMD EPYC).", "rev-vdW-DF2 single point in VASP, after a rough start in RPBE, 2 runs (121 to 123 atoms): 228 to 285 s each on 16 vCPUs (AMD EPYC, Intel Xeon).", "RPBE single point in VASP, after a rough start in RPBE, 2 runs (121 to 123 atoms): 261 to 265 s each on 16 vCPUs (AMD EPYC).", "HSE06-D3(BJ) single point in VASP, after a rough start in RPBE, 2 runs (121 to 123 atoms): 1,401 to 2,768 s each on 32 vCPUs (AMD EPYC).", "r²SCAN+rVV10 force constants by finite differences in VASP, 2 runs (121 to 123 atoms): 4,964 to 7,274 s each on 32 vCPUs (AMD EPYC).", "r²SCAN+rVV10 force constants by finite differences in VASP (2 atoms): 392 s on 8 vCPUs (AMD EPYC)."]}